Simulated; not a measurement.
{"formula": "Ca2NiTaO6", "space_group": "P2_1/m", "property": "magnetic ground state among collinear orders", "method": {"name": "r²SCAN+U (U = 2.4 eV on Ni)", "program": "dft", "known_error": "On oxides and halides with a U in our tests, it told rightly whether a magnet has a net moment or is an antiferromagnet in 158 of 184, missed measured ordered moments by 0.3 μB on average, and gave an order to 10 of 11 that really have none. Its competing phases and elements may have used one too. Put on one zero, their energies agreed within 0.13 meV per atom in nine of ten, but about one magnetic run in fifty ended in another state."}, "notes": ["The moments are spins alone, and a site's is that within a sphere whose radius is about 0.4 of its atom's shortest bond.", "A label such as O2 counts that element's sites, in the structure's order.", "The values with spin–orbit coupling rest on a further run, with no atom moved and the spins started along c. All the others leave it out.", "The polarisation is averaged over about 0.1 eV."], "caution": "Some of these results are doubtful; see the notes after them.", "structure": {"cell": {"a": 5.389, "b": 7.674, "c": 5.543, "beta": 91.02}, "sites": [["Ca", "2e", 0.0096, 0.25, 0.4349], ["Ca", "2e", 0.4821, 0.25, 0.9599], ["Ni", "2a", 0, 0, 0], ["Ta", "2d", 0.5, 0, 0.5], ["O", "2e", 0.5886, 0.25, 0.5265], ["O", "2e", 0.9078, 0.25, 0.0253], ["O", "4f", 0.2115, 0.043, 0.7025], ["O", "4f", 0.2944, 0.046, 0.2104]], "relaxed_in": "r²SCAN+U (U = 2.4 eV on Ni)", "starting_structure": "a calculated one from the Alexandria database"}, "values": {"magnetic_order": "ferromagnetic", "kind_of_order_is_decided_in_this_method": false, "net_moment_μB_per_formula_unit": 1.0, "magnetisation_T": 0.1, "site_moments_μB": {"Ni": 1.28, "O2": -0.21, "O4": -0.04}, "spin_polarisation_at_fermi_level_percent": 100, "whole_band_gap_of_the_insulating_spin_eV": 2.77, "with_spin_orbit": {"sizes_of_spin_moments_μB": {"Ni": 1.27, "O": {"from": 0.01, "to": 0.21}}, "net_spin_moment_μB_per_formula_unit": 1.0}, "without_it_on_the_same_k_points": {"sizes_of_spin_moments_μB": {"Ni": 1.27, "O": {"from": 0.01, "to": 0.21}}, "net_spin_moment_μB_per_formula_unit": 1.0}, "list_of_orders": [{"order": "parallel spins", "energy_meV_per_magnetic_atom": 0}, {"order": "spins opposed in none of the Ni–Ni pairs at 3.84 Å, all at 5.39 Å and all at 5.54 Å", "energy_meV_per_magnetic_atom": 1.1}, {"order": "spins opposed in none of the Ni–Ni pairs at 3.84 Å, none at 5.39 Å and half at 5.54 Å", "energy_meV_per_magnetic_atom": 23}, {"order": "spins opposed in none of the Ni–Ni pairs at 3.84 Å, none at 5.39 Å and all at 5.54 Å", "energy_meV_per_magnetic_atom": 43}, {"order": "spins opposed in all of the Ni–Ni pairs at 3.84 Å, none at 5.39 Å and none at 5.54 Å", "energy_meV_per_magnetic_atom": 94}]}, "ground_state": {"method": "r²SCAN+U", "program": "dft", "energy_above_hull_meV_per_atom": 45}, "notes_on_the_results": {"notes": ["By their coarse meshes of k-points, the list's energies can be several meV off.", "The magnetic order is undecided, since the lowest states are too close to rank with confidence. One of them has opposed spins and no net moment, and the values are for another. The pairs that O bridges at over 140° are Ni–O–Ni at 3.84 Å (150°).", "This is the lowest state found from 14 collinear starts. The list's distances and energies, per Ni, are from rougher runs with fewer k-points, on the structure relaxed from parallel spins. With the full k-points, and relaxed only where that promised a gain, the best other state lies 0.3 meV per Ni higher. The list leaves out further states, from +43 up.", "The electrons with a U may settle in several states, and this is the lowest that a search found in this cell.", "It is a half-metal, with its gap in the minority spin.", "The crystal comes out as a metal with its U, which suits insulators: a U favours moments, and an order of charges or orbitals that would open a gap can be missed."]}}